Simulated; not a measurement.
{"formula": "CaSiP2", "space_group": "P4_12_12", "property": "electric field gradients and quadrupole couplings", "method": {"name": "r²SCAN", "program": "dft", "known_error": "In our tests on 74 crystals, 83 quadrupole couplings of various elements lay typically 10% from the measured ones, and within 25% four times in five, though small ones can be far off."}, "notes": ["The gradients are for atoms at rest. Vzz is the tensor's principal value of largest size. A coupling is the size of eQVzz/h, for the isotope's tabulated quadrupole moment Q (Stone, IAEA, INDC(NDS)-0833, 2021). A site's number counts its element's sites in the structure's order.", "The remaining notes are on the crystal's structure and ground state.", "The gap in r²SCAN is typically 20 to 30% too narrow, by our tests."], "caution": "Some of these results are doubtful; see the notes after them.", "values": {"sites": {"Ca1": {"Vzz_1e21_V_per_m2": -0.78, "asymmetry": 0.37, "Vzz_axis": "at 18° to its shortest bond (to P)", "isotope": "43Ca", "quadrupole_coupling_size_MHz": 0.767, "highest_NQR_line_MHz": 0.162}, "Ca2": {"Vzz_1e21_V_per_m2": -0.66, "asymmetry": 0.74, "Vzz_axis": "at 27° to its shortest bond (to P)", "isotope": "43Ca", "quadrupole_coupling_size_MHz": 0.65, "highest_NQR_line_MHz": 0.131}, "Si1": {"Vzz_1e21_V_per_m2": -0.74, "asymmetry": 0.86}, "Si2": {"Vzz_1e21_V_per_m2": 0.54, "asymmetry": 0.93}, "P1": {"Vzz_1e21_V_per_m2": -5.61, "asymmetry": 0.76}, "P2": {"Vzz_1e21_V_per_m2": -6.18, "asymmetry": 0.72}, "P3": {"Vzz_1e21_V_per_m2": -7.27, "asymmetry": 0.55}, "P4": {"Vzz_1e21_V_per_m2": -6.62, "asymmetry": 0.81}, "P5": {"Vzz_1e21_V_per_m2": -5.71, "asymmetry": 0.76}}}, "structure": {"cell": {"a": 7.185, "c": 26.24}, "sites": [["Ca", "8b", 0.1229, 0.1544, 0.0689], ["Ca", "8b", 0.1286, 0.3444, 0.6858], ["Si", "8b", 0.1148, 0.627, 0.7943], ["Si", "8b", 0.1157, 0.124, 0.8], ["P", "4a", 0.3653, 0.3653, 0], ["P", "4a", 0.8831, 0.8831, 0], ["P", "8b", 0.0668, 0.8688, 0.8482], ["P", "8b", 0.072, 0.3821, 0.8474], ["P", "8b", 0.1132, 0.6324, 0.4917]], "relaxed_in": "r²SCAN", "starting_structure": "a calculated one from the Materials Project"}, "ground_state": {"method": "r²SCAN", "program": "dft", "energy_above_hull_meV_per_atom": 14, "magnetic_order": "none"}, "notes_on_the_results": {"notes": ["Where the asymmetry is near 1, Vzz's sign and axis say little.", "The remaining notes are on the crystal's structure and ground state.", "An estimate puts this formula's other structure higher. It rests on a stored DFT result in the DFT code's r²SCAN+rVV10, shifted by a fit to the scale of the DFT code's r²SCAN. Only the shift depends on a structure that a learned potential relaxed."]}, "run_times": {"this_property": ["r²SCAN single point with electric field gradients (64 atoms, 32 k-points): 30 s on 16 vCPUs (AMD EPYC)."]}}